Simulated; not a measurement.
{"formula": "GaP3O9", "space_group": "P2_1/c", "property": "orbital make-up of the electronic states", "method": {"name": "r²SCAN, with Löwdin's projections of the states", "program": "our DFT code", "known_error": "In our tests on 61 crystals, our DFT code and VASP agreed within 0.05 eV on a centre and 1 point on a share nine times in ten, but another choice of orbitals often changes a share by 10 to 60% of itself, and typically moves a centre by 0.1 eV, or by 0.3 for an early metal's d and 0.7 for a metal's p."}, "notes": ["Our DFT code projects the states on free atoms' orbitals, made orthogonal by Löwdin's method, and our own script averages over energy, so counts and shares are approximate.", "A shell's centre is the mean energy of the middle 80% of its filled states, over all its element's atoms, and its marks are the means around their 10% and 90% points. Its count includes its share of the bonds, so a formally empty shell has one too.", "What a shell has below the lowest energy that is counted, as in the 2s bands of N, O and F, is left out, so its count can be short.", "Energies are from the valence-band top, and states are counted down to −12 eV, or −17 for Ga 4s. A shell may have gaps between its marks, so its centre is a mean and needn't be a level. Weight in a distant band can pull a mark far out, and the centre too.", "The shares of the highest filled and the lowest empty state are means over any states that are degenerate with them. Those within 0.3 eV can differ, since a flatter band nearby can outweigh that state.", "The remaining notes are on the crystal's structure and ground state.", "The gap in r²SCAN is typically 20 to 30% too narrow, by our tests."], "caution": "Some of these results are doubtful; see the notes after them.", "structure": {"cell": {"a": 6.204, "b": 15.243, "c": 8.303, "beta": 105.77}, "sites": [["Ga", "4e", 0.1179, 0.1377, 0.3779], ["P", "4e", 0.149, 0.0444, 0.7208], ["P", "4e", 0.2043, 0.1615, 0.0171], ["P", "4e", 0.413, 0.613, 0.207], ["O", "4e", 0.055, 0.0111, 0.34], ["O", "4e", 0.0635, 0.1535, 0.1356], ["O", "4e", 0.1609, 0.0748, 0.9057], ["O", "4e", 0.1745, 0.1221, 0.6188], ["O", "4e", 0.1801, 0.2385, 0.9052], ["O", "4e", 0.1967, 0.6599, 0.1425], ["O", "4e", 0.3702, 0.5142, 0.2545], ["O", "4e", 0.432, 0.1123, 0.4016], ["O", "4e", 0.4641, 0.1531, 0.1141]], "relaxed_in": "r²SCAN", "starting_structure": "a calculated one from the Materials Cloud three-dimensional crystals database, as copied in the data set Massive Atomic Diversity"}, "values": {"filled_shells": {"Ga 4s": {"electrons_per_atom": 0.5, "centre_eV": -7.32, "lower_mark_eV": -9.0, "upper_mark_eV": -4.3}, "Ga 4p": {"electrons_per_atom": 0.8, "centre_eV": -5.07, "lower_mark_eV": -6.7, "upper_mark_eV": -2.2}, "P 3p": {"electrons_per_atom": 1.1, "centre_eV": -5.55, "lower_mark_eV": -9.8, "upper_mark_eV": -1.7}, "O 2p": {"electrons_per_atom": 5.0, "centre_eV": -2.72, "lower_mark_eV": -7.3, "upper_mark_eV": -0.5}}, "shares_within_0.3_eV_of_the_valence_band_top_percent": {"O 2p": 96, "P 3p": 1, "the rest": 2}, "shares_within_0.3_eV_of_the_conduction_band_bottom_percent": {"Ga 4s": 30, "O 2p": 8, "P 3p": 3, "Ga 4p": 2, "the rest": 58}, "shares_of_the_highest_filled_state_percent": {"O 2p": 97, "P 3p": 1, "the rest": 2}, "shares_of_the_lowest_empty_state_percent": {"Ga 4s": 31, "O 2p": 7, "P 3p": 2, "the rest": 61}}, "ground_state": {"method": "r²SCAN", "program": "our DFT code", "energy_above_hull_meV_per_atom": 0, "magnetic_order": "none"}, "notes_on_the_results": {"notes": ["The rest of the states lies in shells that aren't named, such as most elements' outer s, or in no orbital, as between the atoms. At the conduction-band bottom it is so large that the named shells are a poor description."]}, "run_times": {"this_property": ["Our DFT code, r²SCAN single point with density of states (52 atoms, 60 k-points, 280-point k-mesh for the density of states): 3.0 min on 16 vCPUs (AMD EPYC)."]}}